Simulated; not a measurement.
{"formula": "Y3Al3Cr2O12", "space_group": "Ia-3d", "property": "refractive index and optical absorption", "method": {"name": "r²SCAN+U by independent particles, moved to HSE06's gap, without excitons, local fields, phonons or spin–orbit coupling", "program": "dft", "known_error": "We have no test on magnets, and in our tests on 54 other crystals with direct gaps over 1.2 eV, it missed the refractive index measured below the gap by 3% on average."}, "notes": ["In a magnet one shift for all transitions is crude, and those within an ion's own shell, which colour many such crystals, are missing.", "The onsets share the error of HSE06's gap. In our tests on 44 magnetic insulators of 3d metals, HSE06 missed the measured gap, mostly an edge of absorption, by 0.7 eV on average, and was usually too wide.", "Coordinates of k are in the reciprocal axes of the conventional cell.", "The remaining notes are on the crystal's structure and ground state.", "In our tests on oxides, the gap in r²SCAN with a U missed measured ones by 0.5 eV on average, and was about as often too wide as too narrow.", "r²SCAN+U can choose the wrong magnetic order, or give one to a crystal that really has none."], "caution": "The crystal's structure or ground state is in some doubt; see the notes after the results.", "structure": {"cell": {"a": 12.14}, "sites": [["Y", "24c", 0.125, 0, 0.25], ["Al", "24d", 0.375, 0, 0.25], ["Cr", "16a", 0, 0, 0], ["O", "96h", 0.031, 0.0539, 0.6527]], "relaxed_in": "r²SCAN+U (U = 1 eV on Cr)", "starting_structure": "a calculated one from the Materials Project"}, "values": {"refractive_index_at_long_wavelengths": 1.87, "electronic_permittivity": 3.51, "refractive_index_at_589_nm": 1.9, "abbe_number": 51, "onset_of_direct_absorption_at_1_per_μm_eV": 5.19, "onset_above_band_gap_eV": 0.22, "onset_of_direct_absorption_at_10_per_μm_eV": 6.78, "direct_absorption_at_589_nm_per_μm": 0, "efficiency_of_an_ideal_solar_cell_0.5_μm_thick_by_direct_absorption_percent": 0.0}, "ground_state": {"method": "r²SCAN+U", "program": "dft", "energy_above_hull_meV_per_atom": 0, "magnetic_order": "ferromagnetic", "kind_of_order_is_decided_in_this_method": false}, "notes_on_the_results": {"notes": ["Every transition is moved up by 1.46 eV, which makes the least direct gap 5.03 eV, as in HSE06. The band gap in HSE06 is 4.97 eV, and without phonons nothing is absorbed between the two.", "The transition across r²SCAN+U's least direct gap, at a point near k = (0.25, 0.25, 0), is weak: its Kane energy 2|p|²/m is 0.03 eV, as a mean over polarisations. That is summed over the 3 transitions within about 0.03 eV of the lowest. The first transition at that point whose mean Kane energy is 1 eV or more lies 1.86 eV higher.", "Up to 12 eV, the mean ε₂, smoothed by 0.1 eV, has peaks of 0.33 at 5.6 eV, 4.1 at 8.5 eV and 5.7 at 11.2 eV.", "The remaining notes are on the crystal's structure and ground state.", "The magnetic order is undecided, since the lowest states are too close to rank with confidence.", "The gap depends on the order: in r²SCAN+U and on the same k-points, another state, with opposed spins and no net moment, has a gap that is 0.30 eV wider."]}, "run_times": {"this_property": ["HSE06 single point with band energies (80 atoms, 2×2×2 k-mesh, bands at 2 k-points, spin-polarised): 1.8 min on 32 vCPUs (AMD EPYC).", "r²SCAN+U single point with independent-particle optics (80 atoms, 4×4×4 k-mesh, 602 bands, k·p interpolation between the k-points, spin-polarised): 3.5 min on 16 vCPUs (AMD EPYC).", "r²SCAN+U single point with independent-particle optics (80 atoms, 4×4×4 k-mesh, 1 k-point for the optics, 225 empty bands, spin-polarised): 2.3 min on 16 vCPUs (AMD EPYC).", "Together these used 2.5 vCPU-hours."]}}